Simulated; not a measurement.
{"property": "how strain changes a hop's barrier", "host": "bcc Mo", "formula": "Mo", "defect": "an interstitial F", "symbol": "F_i", "method": "Plane-wave PAW DFT, in a supercell of 128 sites with 4×4×4 k-points, Methfessel–Paxton smearing of 0.2 eV and the defect's own symmetry, at 0 K and without vibrations, dispersion or spin–orbit coupling. The starts are the lowest form and the highest saddle of the lowest path for long-range travel that a search with elastic bands had found in r²SCAN, without strain and with an older build. PBEsol relaxed the atoms to 0.005 eV/Å without strain, and to 0.01 at each strain of the series. The saddle, to twice those forces, came from a minimum-mode search on 2×2×2 k-points that tested its curvature and order once but not its ends, and was mostly followed by relaxations across that mode and our own Newton steps along it. r²SCAN and RPBE each moved the atoms again, without strain. Each method has its own lattice and elastic constants, and its cutoff's middle is 510 eV in PBEsol, 570 eV in r²SCAN and 510 eV in RPBE. Each relaxed cell was searched for lower electronic states of that symmetry. A strained one starts from the unstrained structure and magnetic order, so another form may come lower under strain. Dipoles come from the stress less the perfect supercell's, averaged over the defect's own symmetry.", "known_error": "This kind missed its check against measurements. The main methods missed five measured migration volumes, all small and four of them in metals, by 93% of their mean size on average, and one in its sign. PBEsol came within 15% on average of ten activation volumes of diffusion in Cu, Ag, Au and Al, but those are mostly the vacancy's formation. Five interstitials' anisotropies at rest in bcc metals came within 4% on average, though four were measured only as one range. No compound or saddle's anisotropy was checked. The k-mesh suits the barrier and the migration volume, in which its error mostly cancels, but is coarse for each state's own relaxation volume and dipole. ", "definitions": "Strain and stress are positive in tension. The conventional cell's a lies along x and its b in the plane of x and y, and tensors are listed as xx, yy, zz, yz, xz and xy. The elastic dipole is minus the formation energy's slope in the strain, with the atoms' chemical potentials fixed. The relaxation volume is that energy's slope in the pressure, where 1 Å³ is 6.24 meV/GPa. It's the crystal's change of volume at a fixed number of sites. An atom's listed neighbours are only its nearest, and may leave out bonds that are over about a tenth longer. The barrier is the saddle's energy over the lowest form's, which needn't lie beside it, and leaves out the defect's formation. The migration dipole is the saddle's less the mean over the lowest form's orientations, and a positive migration volume means that pressure raises the barrier. Under biaxial strain the crystal is a film on the named plane with a free face, and under uniaxial stress a bar along the named direction with free sides, both by linear elasticity. Slopes are for the printed orientation under each equivalent plane or direction. The series takes at each sign the one that lowers the energy most, as if the defect could turn, and does so for the form and the saddle separately, so it gives the easiest copy of this hop, which needn't be enough for long-range travel. The barrier's slopes hold only while a strain splits the lowest form's orientations by less than kT.", "notes": [], "host_crystal": {"space_group": "Im-3m", "a_b_c_Å": {"PBEsol": [3.13, 3.13, 3.13], "r²SCAN": [3.151, 3.151, 3.151], "RPBE": [3.175, 3.175, 3.175]}, "volume_per_atom_Å3": {"PBEsol": 15.33, "r²SCAN": 15.64, "RPBE": 16.0}, "bulk_modulus_GPa": {"PBEsol": 280, "r²SCAN": 272, "RPBE": 249}, "elastic_constants_in_PBEsol_GPa": {"C11": 498, "C12": 171, "C44": 106}}, "lowest_form": {"structure_in_PBEsol": {"point_group_within_0.04_Å": "-42m", "in_words": "One F lies between the sites, with 4 Mo at 2.02 Å.", "nearest_atoms_Å": ["F 0.00 0.00 0.00", "Mo 1.81 0.00 0.90", "Mo -1.81 0.00 0.90", "Mo 0.00 1.81 -0.90", "Mo 0.00 -1.81 -0.90"]}, "Bader_charges_and_volumes_in_PBEsol": "F -0.81 e and 7.1 Å³", "elastic_dipole_eV": {"PBEsol": [19.4, 19.4, 20.5, 0.0, 0.0, 0.0], "r²SCAN": [20.0, 20.0, 20.4, 0.0, 0.0, 0.0], "RPBE": [19.5, 19.5, 20.4, 0.0, 0.0, 0.0]}, "relaxation_volume_Å3": {"PBEsol": 11.3, "r²SCAN": 11.9, "RPBE": 12.7}}, "saddle": {"structure_in_PBEsol": {"point_group_within_0.04_Å": "mm2", "in_words": "One F lies between the sites, with 3 Mo at 1.98 to 2.04 Å and 2 Mo at 2.35 Å. The host's other largest moves are Mo by 0.34 Å, Mo by 0.34 Å and Mo by 0.32 Å.", "nearest_atoms_Å": ["F 0.00 0.00 0.00", "Mo 1.89 0.42 0.42", "Mo -1.89 0.42 0.42", "Mo 0.00 -1.44 -1.44", "Mo 0.00 -1.26 1.98", "Mo 0.00 1.98 -1.26"]}, "Bader_charges_and_volumes_in_PBEsol": "F -0.82 e and 7.2 Å³", "elastic_dipole_eV": {"PBEsol": [25.2, 17.2, 17.2, 3.8, 0.0, 0.0], "r²SCAN": [26.7, 17.1, 17.1, 3.6, 0.0, 0.0], "RPBE": [25.2, 17.5, 17.5, 3.3, 0.0, 0.0]}, "relaxation_volume_Å3": {"PBEsol": 11.4, "r²SCAN": 11.9, "RPBE": 12.9}}, "hop": {"largest_moves_between_its_ends": "F by (0.0, -0.8, 0.8) Å", "barrier_eV": {"PBEsol": 0.24, "r²SCAN": 0.23, "RPBE": 0.21}, "migration_dipole_eV": {"PBEsol": [5.5, -2.6, -2.6, 3.8, 0.0, 0.0], "r²SCAN": [6.6, -3.1, -3.1, 3.6, 0.0, 0.0], "RPBE": [5.4, -2.3, -2.3, 3.3, 0.0, 0.0]}, "migration_volume_Å3": {"PBEsol": 0.1, "r²SCAN": 0.1, "RPBE": 0.2}, "slopes_of_the_barrier": {"meV_per_%_of_biaxial_strain": {"(1 1 0), (1 -1 0), (1 0 -1), (1 0 1)": {"PBEsol": 24, "r²SCAN": 29, "RPBE": 21}, "(0 1 -1)": {"PBEsol": -124, "r²SCAN": -130, "RPBE": -114}, "(0 1 1)": {"PBEsol": 19, "r²SCAN": 6, "RPBE": 11}}, "meV_per_%_of_strain_under_uniaxial_stress": {"[1 0 0]": {"PBEsol": -68, "r²SCAN": -81, "RPBE": -66}, "[0 1 0], [0 0 1]": {"PBEsol": 33, "r²SCAN": 39, "RPBE": 31}}}, "classical_rates_with_an_assumed_prefactor_of_1e13_per_s": {"at_400_°C": {"log10_of_hops_per_s": {"PBEsol": 11.2, "r²SCAN": 11.3, "RPBE": 11.4}, "factor_at_1_GPa_of_pressure": {"PBEsol": 0.99, "r²SCAN": 0.99, "RPBE": 0.98}, "range_of_the_methods_in_decades": 0.2}}}, "agreement_of_the_methods": "Each of the defect's volumes and slopes has 3 methods. Of the 7 that aren't close to zero, they agree on every sign, and their range is a median 19% of the largest size.", "series_in_PBEsol": {"hydrostatic_pressure": {"volume_change_%": [-1.5, 0.0, 1.5], "pressure_GPa": [4.34, 0.0, -4.06], "lowest_form": {"mean_distance_from_F_to_its_4_nearest_Mo_Å": [2.008, 2.019, 2.031]}, "saddle": {"mean_distance_from_F_to_its_3_nearest_Mo_Å": [1.989, 2.0, 2.011]}, "barrier_eV": [0.243, 0.242, 0.24]}, "biaxial_strain_on_(1 1 0)_unless_another_is_named": {"strain_%": [-2.0, -1.0, 0.0, 1.0, 2.0], "stress_GPa": [-10.18, -4.84, 0.0, 4.37, 8.28], "volume_change_per_unit_strain": 1.09, "lowest_form": {"plane": ["(1 0 -1)", "(1 0 -1)", null, "(1 1 0)", "(1 1 0)"], "mean_distance_from_F_to_its_4_nearest_Mo_Å": [2.006, 2.012, 2.019, 2.028, 2.037]}, "saddle": {"plane": ["(1 1 0)", "(1 1 0)", null, "(0 1 -1)", "(0 1 -1)"], "mean_distance_from_F_to_its_3_nearest_Mo_Å": [1.991, 1.994, 2.0, 2.016, 2.033]}, "barrier_eV": [0.202, 0.222, 0.242, 0.137, 0.059]}, "uniaxial_stress_along_[1 0 0]_unless_another_is_named": {"strain_%": [-1.0, 0.0, 1.0], "stress_GPa": [-4.2, 0.0, 4.0], "volume_change_per_unit_strain": 0.49, "lowest_form": {"direction": ["[1 0 0]", null, "[0 0 1]"], "mean_distance_from_F_to_its_4_nearest_Mo_Å": [2.016, 2.019, 2.023]}, "saddle": {"direction": ["[0 1 0]", null, "[1 0 0]"], "mean_distance_from_F_to_its_3_nearest_Mo_Å": [1.999, 2.0, 2.009]}, "barrier_eV": [0.214, 0.242, 0.187]}}, "run_times": ["PBEsol relaxation and search for lower states of the perfect supercell, in the DFT code (128 atoms): 162 s on 32 vCPUs (AMD EPYC).", "PBEsol relaxation and search for lower states, in the DFT code (129 atoms): 630 s on 32 vCPUs (AMD EPYC).", "PBEsol relaxations and searches for lower states under strain of the perfect supercell, in the DFT code, 7 runs (128 atoms): 191 to 1,430 s each on 32 vCPUs (AMD EPYC).", "PBEsol relaxations and searches for lower states under strain, in the DFT code, 3 runs (129 atoms): 933 to 5,112 s each on 32 vCPUs (AMD EPYC, Intel Xeon).", "PBEsol relaxations and searches for lower states under strain, in the DFT code, in which at least one calculation stopped for want of memory (129 atoms): 1,637 s on 32 vCPUs (AMD EPYC).", "PBEsol saddle search, in the DFT code (129 atoms): 686 s on 32 vCPUs (AMD EPYC).", "PBEsol saddle search and search for lower states, in the DFT code (129 atoms): 955 s on 32 vCPUs (AMD EPYC).", "PBEsol saddle searches and searches for lower states under strain, in the DFT code, 3 runs (129 atoms): 1,786 to 5,593 s each on 32 vCPUs (AMD EPYC, Intel Xeon).", "PBEsol saddle searches and searches for lower states under strain, in the DFT code, in which at least one calculation stopped for want of memory, 2 runs (129 atoms): 605 to 1,518 s each on 32 vCPUs (AMD EPYC).", "r²SCAN relaxation and search for lower states of the perfect supercell, in the DFT code (128 atoms): 108 s on 32 vCPUs (AMD EPYC).", "r²SCAN relaxation and search for lower states, in the DFT code (129 atoms): 807 s on 32 vCPUs (AMD EPYC).", "r²SCAN saddle search and search for lower states, in the DFT code (129 atoms): 1,344 s on 32 vCPUs (Intel Xeon).", "RPBE relaxation and search for lower states of the perfect supercell, in the DFT code (128 atoms): 86 s on 32 vCPUs (AMD EPYC).", "RPBE relaxation and search for lower states, in the DFT code (129 atoms): 426 s on 32 vCPUs (AMD EPYC).", "RPBE saddle search and search for lower states, in the DFT code (129 atoms): 813 s on 32 vCPUs (AMD EPYC)."]}